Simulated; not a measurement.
{"formula": "TaRu5", "space_group": "P-62m", "property": "Bader charges", "method": {"name": "r²SCAN, with Bader's analysis of the density", "program": "our DFT code", "known_error": "In our tests on over 100 crystals, our DFT code's and VASP's mean charges of an element differed by 0.01 e in the median, and by about 0.3 e at most, in perchlorates, where our DFT code's match a calculation with all the electrons."}, "notes": ["Sites are numbered by element in the order of the structure's list, and are given only where an element's atoms differ by 0.05 e or more.", "A Bader charge is not an oxidation state: in a salt it's usually smaller, and in an alloy it also counts how the atoms share the space.", "Our own script averages the atoms' charges, and gives any maximum of the density on a bond between two like atoms of a non-metal or metalloid to those atoms.", "Electrons between the atoms, as in an electride, count as an atom's unless the density has a maximum there.", "The values leave out spin–orbit coupling."], "structure": {"cell": {"a": 4.756, "c": 4.347}, "sites": [["Ta", "1a", 0, 0, 0], ["Ru", "2c", "1/3", "2/3", 0], ["Ru", "3g", 0.3466, 0, 0.5]], "relaxed_in": "r²SCAN", "starting_structure": "a calculated one from the Alexandria database"}, "values": {"mean_charges_e": {"Ta": 1.36, "Ru": -0.27}, "charges_of_unlike_sites_e": {"Ru1": -0.31, "Ru2": -0.25}, "mean_basin_volumes_Å3": {"Ta": 12.3, "Ru": 14.6}}, "ground_state": {"method": "r²SCAN", "program": "our DFT code", "energy_above_hull_meV_per_atom": 75, "magnetic_order": "none"}, "run_times": {"this_property": ["Our DFT code, r²SCAN single point with Bader charges (6 atoms, 1,452 k-points): 35 s on 4 vCPUs (Intel Xeon)."]}}